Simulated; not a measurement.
{"formula": "Tl2SrThCl8", "space_group": "Pmmm", "property": "band gap", "method": {"name": "HSE06, without phonons or spin–orbit coupling, but for the values that name the coupling", "program": "dft"}, "notes": ["The change that spin–orbit coupling makes to the gap is from HSE06 made self-consistent with it.", "In our tests on five halides of Tl or Pb, HSE06's gap with the coupling was 0.4 to 1.0 eV narrower than the measured one.", "Coordinates of k are in the reciprocal axes of the conventional cell."], "values": {"band_gap_eV": 4.29, "gap_type": "direct", "valence_top_at": "zone-boundary point k = (0, 0.5, 0)", "conduction_bottom_at": "zone-boundary point k = (0, 0.5, 0)", "least_direct_gap_eV": 4.29, "band_gap_with_spin_orbit_eV": 4.25, "least_direct_gap_with_spin_orbit_eV": 4.25}, "structure": {"cell": {"a": 4.846, "b": 7.508, "c": 9.762}, "sites": [["Tl", "2q", 0, 0, 0.2388], ["Sr", "1f", 0.5, 0.5, 0], ["Th", "1h", 0.5, 0.5, 0.5], ["Cl", "2m", 0, 0.2679, 0], ["Cl", "2n", 0, 0.2909, 0.5], ["Cl", "4v", 0.5, 0.2811, 0.2712]], "relaxed_in": "r²SCAN+rVV10", "starting_structure": "a calculated one from the Alexandria database"}, "ground_state": {"method": "r²SCAN+rVV10", "program": "dft", "energy_above_hull_meV_per_atom": 70, "band_gap_eV": 3.29, "band_gap_with_spin_orbit_eV": 3.22, "magnetic_order": "none"}, "notes_on_the_results": {"notes": ["The remaining notes are on the crystal's structure and ground state.", "The crystal's relaxation began in space group P2/m with 12 atoms in the primitive cell, and ended within 0.03 Å of the higher symmetry of space group Pmmm."], "on_the_method": {"known_error": "In our tests on ten ionic halides to which it gave 4 to 6 eV, HSE06 was 1.1 to 2.6 eV narrower than the measured band gap."}}, "run_times": {"this_property": ["HSE06 single point with band energies, 2 runs (12 atoms): 12 s (12 k-points, bands at 2 k-points) and 13 s (16 k-points, bands at 4 k-points) on 16 vCPUs (Intel Xeon).", "HSE06+SOC single point with band energies (12 atoms, 12 k-points, bands at 2 k-points): 1.8 min on 16 vCPUs (Intel Xeon).", "Together these used 36 vCPU-minutes."]}}